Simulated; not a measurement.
{"formula": "Mo2Fe3Si", "space_group": "P6_3/mmc", "property": "electric field gradients and quadrupole couplings", "method": {"name": "r²SCAN", "program": "dft", "known_error": "In our tests on 74 crystals, none a known magnet or with a U, 83 quadrupole couplings lay typically 10% from the measured ones, but small ones can be far off, and in four salts with nearly degenerate d orbitals Fe's Mössbauer splittings were mostly 1.6 to 3 times too large."}, "notes": ["The gradients are for atoms at rest. Vzz is the tensor's principal value of largest size. A coupling is the size of eQVzz/h, for the isotope's tabulated quadrupole moment Q (Stone, IAEA, INDC(NDS)-0833, 2021).", "The gradients are those of the magnetic state, whose order, uneven filling of the orbitals or slight distortion can give a site a gradient or an asymmetry that the structure's symmetry forbids. Where it makes a site's atoms differ, the largest is given. An NQR line leaves out the hyperfine field of that order, which would split it.", "The remaining notes are on the crystal's structure and ground state.", "r²SCAN puts the magnetic metals Cr, Fe and Co too low in energy beside many of their compounds, so one that has been made can seem unstable, most of all where that element is among its competing phases.", "r²SCAN can give a metal moments that are too large, or that the real one lacks, and can choose the wrong order."], "caution": "Some of these results are doubtful; see the notes after them.", "structure": {"cell": {"a": 4.73, "c": 7.867}, "sites": [["Mo", "4f", "1/3", "2/3", 0.0635], ["Fe", "6h", 0.8302, 0.6604, 0.25], ["Si", "2a", 0, 0, 0]], "relaxed_in": "r²SCAN", "starting_structure": "a calculated one, made by putting other elements into a structure from the Materials Project or the Crystallography Open Database and relaxing it with the learned potential PET-OMat"}, "values": {"sites": {"Mo": {"Vzz_1e21_V_per_m2": -4.56, "asymmetry": 0.0, "Vzz_axis": "along c (towards a neighbouring Mo)", "isotope": "95Mo", "quadrupole_coupling_size_MHz": 2.43, "highest_NQR_line_MHz": 0.728}, "Fe": {"Vzz_1e21_V_per_m2": -4.3, "asymmetry": 0.65}, "Si": {"Vzz_1e21_V_per_m2": -2.33, "asymmetry": 0.0}}}, "ground_state": {"method": "r²SCAN", "program": "dft", "energy_above_hull_meV_per_atom": 23, "magnetic_order": "ferromagnetic"}, "notes_on_the_results": {"notes": ["By Löwdin's projections, Mo's d orbitals hold 5.40 electrons, and dxy + dx²−y² − (dxz + dyz)/2 − dz² is −0.03, with z along the axis of Vzz. These counts move charge from anions to cations, so they compare only between sites with like neighbours, and to about 0.03 electron. A positive imbalance makes Vzz more positive, but uneven p orbitals, which aren't counted, often outweigh it.", "At Fe and Si, a coarser mesh of k-points may change the gradient by up to a quarter, or by 0.04 × 10²¹ V/m² where it is small."]}, "run_times": {"this_property": ["r²SCAN single point with electric field gradients, 2 runs (12 atoms, spin-polarised): 26 s (847 k-points) and 43 s (1,568 k-points) on 16 vCPUs (AMD EPYC).", "r²SCAN single point (12 atoms, 968 k-points, spin-polarised): 38 s on 16 vCPUs (AMD EPYC).", "Together these used 29 vCPU-minutes."]}}